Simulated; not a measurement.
{"formula": "Ru2HfSi", "space_group": "Fm-3m", "property": "Seebeck coefficient against doping and temperature", "of": {"carriers": "electrons"}, "method": {"name": "Boltzmann equation at a constant relaxation time, on r²SCAN's bands with spin–orbit coupling", "program": "The DFT code and BoltzTraP2 26.3.1", "known_error": "In our tests on 18 doped crystals with gaps under 1 eV in r²SCAN, it missed 76 measured coefficients by 24 μV/K in the median, and nine in ten by under 100."}, "notes": ["BoltzTraP2 interpolated the bands from 198 k-points that symmetry leaves distinct, and misses further points near the edges by about 2 meV.", "In an intermetallic compound of a transition metal, HSE06 can make the gap far too wide.", "The undoped values hang on the gap, and the coefficient above all on the assumption that electrons and holes have the same relaxation time. At 300 K they hold only for a perfect crystal, since a real one's defects can outnumber so few carriers.", "Each mass is that of one parabolic band with as many electrons and the same conductivity or Seebeck coefficient. Those are of the electrons alone, and count the undoped crystal's own among them.", "While one sign of carrier conducts, the coefficient depends on how the relaxation time changes with energy, and not on its length. The second set of values has scattering in proportion to the density of states, which in doped crystals missed measurements by more, nearly always falling short, and sometimes had the wrong sign.", "Doping only moves the Fermi level in the static crystal's bands, which is crude at 10²¹ per cm³. Phonon drag and polarons are left out, and whether the crystal can be so doped or so heated isn't calculated.", "The remaining notes are on the crystal's structure and ground state.", "In an intermetallic compound, boride, carbide or silicide of a transition metal, the gap in r²SCAN can be too wide as well as too narrow."], "caution": "Some of these results are doubtful; see the notes after them.", "structure": {"cell": {"a": 6.146}, "sites": [["Ru", "8c", 0.25, 0.25, 0.25], ["Hf", "4a", 0, 0, 0], ["Si", "4b", 0.5, 0.5, 0.5]], "relaxed_in": "r²SCAN", "starting_structure": "a calculated one from the Open Quantum Materials Database"}, "values": {"net_doping_per_cm3": [1e+18, 1e+19, 1e+20, 1e+21], "seebeck_coefficient_microvolt_per_K": {"300 K": [-616, -461, -268, -100], "600 K": [110, -176, -339, -157], "900 K": [102, 62, -254, -194]}, "seebeck_coefficient_with_scattering_by_density_of_states_microvolt_per_K": {"300 K": [169, -386, -217, -75], "600 K": [244, 285, -95, -120], "900 K": [174, 186, 210, -109]}, "conductivity_over_relaxation_time_1e18_per_ohm_m_s": {"300 K": [0.04, 0.39, 3.8, 36], "600 K": [0.75, 0.67, 3.5, 33], "900 K": [3.4, 3.2, 3.9, 29]}, "undoped_seebeck_coefficient_microvolt_per_K": {"300 K": 261, "600 K": 136, "900 K": 106}, "undoped_seebeck_coefficient_with_scattering_by_density_of_states_microvolt_per_K": {"300 K": 463, "600 K": 236, "900 K": 173}, "undoped_conductivity_over_relaxation_time_1e18_per_ohm_m_s": {"300 K": 0.017, "600 K": 0.79, "900 K": 3.5}, "undoped_carriers_of_each_sign_per_cm3": {"300 K": 8.5e+16, "600 K": 4.4e+18, "900 K": 2.2e+19}, "fermi_level_above_the_conduction_band_bottom_eV": {"300 K": [-0.13, -0.07, -0.01, 0.09], "600 K": [-0.24, -0.2, -0.08, 0.07], "900 K": [-0.29, -0.28, -0.17, 0.03]}, "conductivity_mass_in_electron_masses": {"300 K": [0.73, 0.73, 0.74, 0.79], "600 K": [0.8, 0.81, 0.81, 0.86], "900 K": [0.91, 0.91, 0.91, 0.97]}, "seebeck_mass_in_electron_masses": {"300 K": [3.6, 3.6, 3.7, 3.6], "600 K": [3.4, 3.4, 3.4, 3.3], "900 K": [3.2, 3.2, 3.2, 3.1]}, "highest_power_factor_over_relaxation_time_1e10_W_per_m_K2_s": {"300 K": 39, "600 K": 82, "900 K": 110}, "doping_at_that_power_factor_per_cm3": {"300 K": 5e+20, "600 K": 9e+20, "900 K": 1e+21}, "seebeck_coefficient_at_that_power_factor_microvolt_per_K": {"300 K": -141, "600 K": -166, "900 K": -194}, "gap_of_these_bands_eV": 0.29}, "ground_state": {"method": "r²SCAN", "program": "dft", "energy_above_hull_meV_per_atom": 0, "magnetic_order": "none"}, "notes_on_the_results": {"notes": ["The undoped crystal's own electrons and holes change the coefficient by 10 μV/K or more up to 10¹⁸ per cm³ at 300 K, up to 10¹⁹ at 600 K and up to 10²⁰ at 900 K, and the second set's often at heavier doping and lower temperature too. Those values, of which some even have their sign reversed, hang on the gap, and on giving electrons and holes the same relaxation time. HSE06 gives these bands a gap of 0.80 eV.", "The bands have a gap of 0.29 eV, against a gap of 0.33 eV without spin–orbit coupling.", "Within 0.3 eV of their bottom, the conduction bands have minima at X (3 valleys) and at Γ (one valley, 0.09 eV higher). Valleys with a barrier of under 15 meV between them count as one.", "The highest power factor is sought among the dopings of 10¹⁷ to 10²¹ per cm³ that give the coefficient the carriers' own sign, and leave the Fermi level within 0.5 eV of the gap. At 900 K it is still rising at one of those limits."]}, "run_times": {"this_property": ["r²SCAN+SOC single point with band energies, 4 runs (4 atoms, 7×7×7 k-mesh): from 7 s (bands at 14 k-points) to 14 s (bands at 93 k-points) on 4 vCPUs (AMD EPYC), summing to 41 s.", "BoltzTraP2, band interpolation and Boltzmann transport (4 atoms, 6 bands, 198 irreducible k-points): 16 s on 4 vCPUs (Intel Xeon).", "BoltzTraP2, band interpolation and search for valleys (4 atoms, 6 bands, 198 irreducible k-points): 18 s on 4 vCPUs (AMD EPYC).", "Together these used 5.0 vCPU-minutes."]}}